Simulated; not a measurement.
{"formula": "CuAu5", "space_group": "P4/mmm", "property": "plasma frequency and Fermi velocity", "method": {"name": "r²SCAN", "program": "The DFT code and BoltzTraP2 26.3.1", "known_error": "In our tests on 28 metals, its plasma frequencies missed the measured ones by 13% in the median and were mostly too high, most of all in the magnets Fe and FeSn, at 1.7 and 2.6 times the measured."}, "notes": ["BoltzTraP2 interpolated the bands from 1248 irreducible k-points. The sums over the Fermi surface are at 300 K, without spin–orbit coupling. The plasma frequency is Drude's, unscreened. All electrons are taken to have one mean free path λ, which isn't calculated. Correlations that make electrons heavier are left out."], "structure": {"cell": {"a": 2.918, "c": 11.657}, "sites": [["Cu", "1a", 0, 0, 0], ["Au", "1d", 0.5, 0.5, 0.5], ["Au", "2g", 0, 0, 0.3235], ["Au", "2h", 0.5, 0.5, 0.1451]], "relaxed_in": "r²SCAN", "starting_structure": "a calculated one from the Alexandria database"}, "values": {"plasma_frequency_eV": 8.55, "rms_fermi_velocity_1e5_m_per_s": 13.1, "resistivity_times_mean_free_path_1e-16_ohm_m2": 9.05, "lowest_plasma_frequency_eV": 8.47, "highest_plasma_frequency_eV": 8.59, "resistivity_times_mean_free_path_along_best_axis_1e-16_ohm_m2": 8.92, "resistivity_times_mean_free_path_along_worst_axis_1e-16_ohm_m2": 9.32}, "ground_state": {"method": "r²SCAN", "program": "dft", "energy_above_hull_meV_per_atom": 1, "magnetic_order": "none"}, "notes_on_the_results": {"notes": ["The plasma frequency is 8.59 eV in the ab plane and 8.47 along c, with a root mean square of 8.55.", "The resistivity times λ is 8.92 × 10⁻¹⁶ Ω m² in the ab plane and 9.32 along c, with a harmonic mean of 9.05."]}, "run_times": {"this_property": ["r²SCAN single point with band energies, 5 runs (6 atoms, 484 k-points): from 10 s (bands at 84 k-points) to 23 s (bands at 320 k-points) on 4 vCPUs (AMD EPYC), summing to 80 s.", "r²SCAN single point with band energies, 2 runs (6 atoms, 484 k-points): 8 s (bands at 507 k-points) and 16 s (bands at 1,248 k-points) on 16 vCPUs (AMD EPYC).", "BoltzTraP2, band interpolation and Boltzmann transport, 4 runs (6 atoms, 6 bands): from 9 s (84 irreducible k-points) to 16 s (1,248 irreducible k-points) on 4 vCPUs (AMD EPYC), summing to 47 s.", "Together these used 15 vCPU-minutes."]}}